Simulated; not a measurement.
{"formula": "BaMnF5", "space_group": "P2_12_12_1", "property": "electric field gradients and quadrupole couplings", "method": {"name": "r²SCAN+U (U = 1.7 eV on Mn)", "program": "dft", "known_error": "In our tests on 74 crystals, none a known magnet or with a U, 83 quadrupole couplings lay typically 10% from the measured ones, but small ones can be far off, and in four salts with nearly degenerate d orbitals Fe's Mössbauer splittings were mostly 1.6 to 3 times too large."}, "notes": ["The gradients are for atoms at rest. Vzz is the tensor's principal value of largest size. A coupling is the size of eQVzz/h, for the isotope's tabulated quadrupole moment Q (Stone, IAEA, INDC(NDS)-0833, 2021). A site's number counts its element's sites in the structure's order.", "The gradients are those of the magnetic state, whose order, uneven filling of the orbitals or slight distortion can give a site a gradient or an asymmetry that the structure's symmetry forbids. Where it makes a site's atoms differ, the largest is given. An NQR line leaves out the hyperfine field of that order, which would split it.", "The remaining notes are on the crystal's structure and ground state.", "In our tests on five chlorides and bromides, the gap in r²SCAN with a U was up to 1.5 eV too narrow. We have tested no fluoride, whose gap may be several eV too narrow.", "r²SCAN+U can choose the wrong magnetic order, or give one to a crystal that really has none."], "caution": "The crystal's structure or ground state is in some doubt; see the notes after the results.", "structure": {"cell": {"a": 4.832, "b": 5.823, "c": 14.147}, "sites": [["Ba", "4a", 0.2357, 0.13, 0.1617], ["Mn", "4a", 0.157, 0.1138, 0.4159], ["F", "4a", -0.0011, 0.8858, 0.4874], ["F", "4a", 0.0526, 0.8757, 0.0029], ["F", "4a", 0.1463, 0.615, 0.165], ["F", "4a", 0.1945, 0.1296, 0.8226], ["F", "4a", 0.2046, 0.6466, 0.8416]], "relaxed_in": "r²SCAN+U (U = 1.7 eV on Mn)", "starting_structure": "a measured one from the Crystallography Open Database"}, "values": {"sites": {"Ba": {"Vzz_1e21_V_per_m2": 2.6, "asymmetry": 0.77, "isotope": "137Ba", "quadrupole_coupling_size_MHz": 14.9, "highest_NQR_line_MHz": 8.13}, "Mn": {"Vzz_1e21_V_per_m2": -5.61, "asymmetry": 0.29, "Vzz_axis": "at 89° to its shortest bond (to F)", "isotope": "55Mn", "quadrupole_coupling_size_MHz": 44.8, "highest_NQR_line_MHz": 13.2}, "F1": {"Vzz_1e21_V_per_m2": 9.74, "asymmetry": 0.38}, "F2": {"Vzz_1e21_V_per_m2": 10.2, "asymmetry": 0.13}, "F3": {"Vzz_1e21_V_per_m2": 8.79, "asymmetry": 0.24}, "F4": {"Vzz_1e21_V_per_m2": 3.24, "asymmetry": 0.11}, "F5": {"Vzz_1e21_V_per_m2": 8.8, "asymmetry": 0.01}}}, "ground_state": {"method": "r²SCAN+U", "program": "dft", "energy_above_hull_meV_per_atom": 0, "magnetic_order": "ferromagnetic", "kind_of_order_is_decided_in_this_method": false}, "notes_on_the_results": {"notes": ["By Löwdin's projections, Mn's d orbitals hold 4.89 electrons, and dxy + dx²−y² − (dxz + dyz)/2 − dz² is −0.50, with z along the axis of Vzz. These counts move charge from anions to cations, so they compare only between sites with like neighbours, and to about 0.03 electron. A positive imbalance makes Vzz more positive, but uneven p orbitals, which aren't counted, often outweigh it.", "The remaining notes are on the crystal's structure and ground state.", "The magnetic order is undecided, since the lowest states are too close to rank with confidence.", "The gap depends on the order: in r²SCAN+U and on the same k-points, another state, with opposed spins and no net moment, has a gap that is 0.11 eV wider.", "The electrons with a U may settle in several states, and this is the lowest that a search found in this cell."]}, "run_times": {"this_property": ["r²SCAN+U single point with electric field gradients (28 atoms, 192 k-points, spin-polarised): 1.7 min on 16 vCPUs (AMD EPYC).", "r²SCAN+U single point (28 atoms, 192 k-points, spin-polarised): 2.1 min on 16 vCPUs (AMD EPYC).", "Together these used 61 vCPU-minutes."]}}